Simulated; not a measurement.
{"material": "amorphous Zn₅₁Ge₃₀W₁₉ oxide", "nominal_atomic_percent": {"Ge": 11.19, "O": 62.69, "W": 7.09, "Zn": 19.03}, "how_its_cells_were_made": "The learned potential PET-MAD-S 1.6 cooled 6 melts of about 99 atoms (starting temperature 3000 to 3400 K) at 65 to 75 K/ps, with its pressure corrected to DFT's, to 45% of their starting temperature, and then to 300 K in a few ps. VASP, in r²SCAN+rVV10 without spin, then relaxed each glass's atoms and volume at 0 K. Springs kept the hot anions from pairing. So fast a quench leaves more disorder than a real glass has, and the composition may really crystallise or unmix.", "cell": "Number 6 of 6. One cell's values scatter about the glass's.", "atoms_in_the_cell": {"Ge": 11, "O": 62, "W": 7, "Zn": 19}, "structure": {"method": "A learned potential's quench, last relaxed in r²SCAN+rVV10 by our DFT code.", "cubic_cell_side_angstrom": 10.854, "positions_angstrom": {"Ge": [[8.46, 6.72, 5.14], [2.59, 3.24, 2.46], [1.68, 0.53, 9.77], [1.78, 3.11, 5.53], [6.82, 2.11, 6.46], [10.7, 3.99, 0.83], [8.98, 4.62, 7.07], [0.01, 8.81, 0.03], [4.75, 2.87, 0.25], [7.42, 0.24, 8.99], [9.37, 6.45, 2.03]], "O": [[8.17, 1.16, 5.65], [7.42, 3.81, 6.26], [10.1, 1.59, 2.42], [0.33, 8.09, 6.84], [7.44, 0.54, 2.73], [5.12, 1.31, 0.98], [8.53, 5.94, 0.63], [4.7, 4.57, 4.6], [5.19, 5.01, 7.96], [4.34, 9.24, 1.56], [9.77, 10.68, 4.17], [8.13, 6.28, 7.03], [3.02, 9.48, 6.09], [1.0, 9.69, 9.45], [2.17, 4.06, 4.0], [8.14, 4.8, 8.8], [10.36, 10.29, 0.8], [2.97, 1.63, 2.98], [2.22, 6.87, 8.51], [2.71, 1.65, 5.71], [6.55, 6.69, 9.9], [7.98, 0.94, 10.5], [5.81, 10.59, 9.23], [2.66, 6.99, 2.9], [6.21, 3.73, 10.68], [9.64, 5.35, 5.39], [0.14, 2.67, 5.13], [2.2, 0.49, 0.56], [8.56, 7.04, 3.38], [9.84, 3.14, 7.54], [4.52, 10.56, 3.88], [8.61, 8.39, 5.61], [10.02, 7.92, 9.65], [2.04, 3.85, 7.16], [10.63, 5.53, 7.78], [0.03, 10.7, 6.73], [6.93, 5.86, 4.8], [3.85, 2.63, 9.61], [1.85, 9.85, 2.91], [10.43, 5.01, 2.33], [9.3, 3.08, 0.35], [8.42, 9.91, 8.21], [0.3, 4.85, 10.24], [0.38, 1.68, 9.56], [5.13, 2.08, 7.06], [8.41, 3.08, 3.85], [6.02, 2.32, 4.7], [4.41, 8.21, 9.87], [6.03, 7.59, 7.41], [1.19, 3.05, 1.42], [4.77, 7.72, 4.66], [5.89, 10.06, 6.21], [6.54, 4.31, 2.56], [6.93, 9.17, 0.56], [5.47, 6.72, 1.45], [1.66, 8.3, 0.61], [2.13, 6.21, 5.71], [3.86, 3.88, 1.44], [10.51, 7.72, 1.59], [7.53, 1.81, 8.14], [2.76, 0.41, 8.42], [0.36, 7.94, 4.05]], "W": [[8.76, 1.21, 3.65], [6.54, 6.12, 8.24], [1.38, 8.16, 2.61], [1.16, 6.55, 7.15], [6.42, 4.18, 4.29], [4.57, 9.38, 5.22], [5.38, 8.25, 0.54]], "Zn": [[2.58, 8.37, 9.7], [9.93, 1.49, 6.54], [0.83, 0.5, 2.05], [9.57, 6.03, 9.74], [3.94, 3.54, 7.84], [9.82, 1.2, 0.19], [10.35, 9.27, 5.28], [10.12, 4.01, 4.04], [7.33, 8.98, 6.91], [4.26, 1.57, 4.54], [0.54, 3.51, 8.7], [6.71, 0.22, 0.96], [3.59, 6.13, 4.39], [3.72, 0.18, 1.83], [10.3, 9.39, 8.14], [1.92, 0.13, 6.66], [4.58, 0.97, 8.59], [6.65, 5.33, 0.83], [7.85, 3.08, 9.82]]}}, "density": {"method": "The volume that VASP's r²SCAN+rVV10 gave after the learned potential's quench.", "known_error": "It was 4% from the measured density (root mean square) in 45 oxide glasses and dense films.", "g_per_cm3": 5.61}, "thermal_conductivity": {"method": "Calculated by the harmonic theory of Allen and Feldman, in r²SCAN+rVV10 without spin, by our plane-wave PAW DFT code. That relaxed the cell's atoms again at its volume, to 0.003 eV/Å, and found its force constants by perturbation theory, at 500 eV and Γ. They were interpolated to 4×4×4 wavevectors, with the long-ranged forces of the Born charges. A mode's diffusivity sums its couplings to the others by the heat flux, and we gave that sum's delta function a Gaussian's standard deviation of 1 meV, which is four spacings of the lower half of the modes. The modes have Bose–Einstein statistics, and the structure is frozen at every temperature. Anharmonicity, the long free paths of sound waves, any electrons' heat and a film's interfaces are left out.", "known_error": "It usually reads low, and it failed its check on films. For about 55 bulk oxide glasses at room temperature, it gave a median 0.8 of the measured value, and 0.65 to 1.1 for eight in ten. About a quarter of those were measured as diffusivities, which we multiplied by our own heat capacities. For 19 oxide and nitride films the median was 0.8 too, but that range was 0.5 to 1.6, and it predicted the changes between one laboratory's films no better than assuming none. In–Zn and In–Ga–Zn oxides read 0.45 to 0.75, and no oxide of Hf or Zr could be checked. Other temperatures are nearly unchecked, and the cold values can be much lower still, as Si₃N₄'s was at 100 K.", "at_300_k_w_per_m_k": 0.601, "along_x_y_and_z_at_300_k_w_per_m_k": [0.602, 0.562, 0.639], "by_temperature_w_per_m_k": {"100 K": 0.374, "150 K": 0.471, "200 K": 0.531, "250 K": 0.572, "300 K": 0.601, "400 K": 0.638, "500 K": 0.659, "600 K": 0.672}}, "dielectric_response": {"method": "Perturbation theory in r²SCAN+rVV10 by our DFT code, on a shifted 2×2×2 mesh, with the ions' part from the harmonic modes at Γ. One soft mode can dominate that part in a cell.", "known_error": "These weren't themselves checked against measurements. In 356 oxide cells both constants were a median 2% above those of a method in VASP, whose static constant erred by about 25% against measured oxides. That one was 1.6 to 1.8 times too high for five of nine films with much La or Zr, and only 0.4 to 0.6 of the four highest measured constants, those of Nb₂O₅, SrTa₂O₆, LaLuO₃ and a bismuth borate.", "electronic_dielectric_constant": 3.6, "static_dielectric_constant": 10.4, "mean_born_charges_e": {"Ge": 3.45, "O": -1.85, "W": 4.7, "Zn": 2.31}}, "run_times": ["r²SCAN+rVV10 relaxation, perturbation theory with a field and Allen–Feldman sums in our DFT code (99 atoms): 568 s on 16 vCPUs (AMD EPYC)."]}